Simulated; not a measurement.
{"formula": "MnFeF4", "space_group": "Pnc2", "property": "dielectric response", "method": {"name": "r²SCAN+U (U = 1.7 eV on Mn and 2.5 eV on Fe) finite displacements for the vibrations and the Born charges, by forces and Berry phases, and HSE06 perturbation theory for the electronic permittivity, at 0 K, in its magnetic order", "program": "dft", "known_error": "In our tests of this method on magnetic insulators in which HSE06 gave a value, most of them with a U, the electronic permittivity was typically 5% from the measured one (12 crystals, whose mean errors reached 10%), and the static one typically 7% (15, many measured at room temperature, whose mean errors reached 21%)."}, "notes": ["Perturbation theory here doesn't take r²SCAN with spin, so the electronic permittivity is HSE06's, on the same structure.", "The indices and the reflectance, at normal incidence, hold well below the gap and above the vibrations, and the polarisability is by Clausius and Mossotti's relation. A single permittivity is a mean over directions, and the single index and the reflectance follow from the mean electronic permittivity. The principal indices are listed lowest first, and the birefringence is their spread.", "Tensors have x along a and y in the plane of a and b, and a Born tensor is that of the atom at its site's listed position, with a row for each direction of the field. An element's sites are numbered in the structure's order.", "The listed frequencies are harmonic, at Γ and transverse, with each degenerate set given once, and a negative one is imaginary. Stability away from Γ wasn't calculated.", "The remaining notes are on the crystal's structure and ground state.", "In our tests on five chlorides and bromides, the gap in r²SCAN with a U was up to 1.5 eV too narrow. We have tested no fluoride, whose gap may be several eV too narrow.", "r²SCAN+U can choose the wrong magnetic order, or give one to a crystal that really has none."], "values": {"static_permittivity": null, "electronic_permittivity": 2.36, "ionic_permittivity": null, "refractive_index": 1.54, "principal_refractive_indices": [1.531, 1.533, 1.546], "birefringence": 0.015, "reflectance_below_the_gap": 0.045, "electronic_polarisability_Å3_per_formula_unit": 5.64, "static_permittivity_tensor": null, "electronic_permittivity_tensor": [[2.39, 0, 0], [0, 2.35, 0], [0, 0, 2.34]], "born_charges_e": [{"site": "Mn", "mean": 2.37, "tensor": [[2.43, 0.1, 0], [0.03, 2.37, 0], [0, 0, 2.31]]}, {"site": "Fe", "mean": 2.37, "tensor": [[2.46, 0.22, 0], [0.27, 2.33, 0], [0, 0, 2.33]]}, {"site": "F1", "mean": -1.18, "tensor": [[-1.25, 0.22, -0.05], [0.23, -1.18, -0.33], [-0.04, -0.35, -1.1]]}, {"site": "F2", "mean": -1.19, "tensor": [[-1.19, -0.43, 0.2], [-0.37, -1.17, 0.36], [-0.01, 0.39, -1.22]]}], "infrared_active_frequencies_cm-1": [-621, 71, 97, 105, 118, 142, 147, 155, 166, 173, 174, 187, 233, 242, 258, 277, 291, 312, 319, 330, 373, 379, 387, 414, 424], "permittivity_that_each_adds": null, "other_optical_frequencies_cm-1": [187, 205, 208, 277, 282, 323, 413, 483], "highest_polar_longitudinal_frequency_cm-1": 514}, "structure": {"cell": {"a": 5.415, "b": 4.881, "c": 5.722}, "sites": [["Mn", "2a", 0, 0, 0], ["Fe", "2b", 0.5, 0, 0.3231], ["F", "4c", 0.1707, 0.222, 0.2804], ["F", "4c", 0.3352, 0.7326, 0.5532]], "relaxed_in": "r²SCAN+U (U = 1.7 eV on Mn and 2.5 eV on Fe)", "starting_structure": "a calculated one from the Alexandria database"}, "ground_state": {"method": "r²SCAN+U", "program": "dft", "energy_above_hull_meV_per_atom": 16, "magnetic_order": "antiferromagnetic"}, "notes_on_the_results": {"notes": ["The static permittivity is too unsure to count as a result. A vibration at Γ is imaginary, at 621i cm⁻¹, so in r²SCAN+U the crystal would distort, unless zero-point motion or heat holds it. The ions' response holds only at a minimum. Moving the atoms along the vibration at 621i cm⁻¹ would lower the space group to Pc. From the electrons and the real vibrations alone, the static permittivity would be 7.35 along a, 13.2 along b and 7.54 along c, with a mean of 9.36. That leaves out a polar vibration that came out imaginary or at zero, so a real crystal's value may be far higher for a field along that vibration's dipole.", "The lowest optical vibration's kinetic energy is 95% F, and the highest one's 98% F.", "By site, the lowest vibration's kinetic energy is 94% F2.", "For comparison, the crystal was relaxed again and calculated wholly in PBEsol, with a U of 3.5 eV on Fe and 3.9 eV on Mn. Its volume there is the same. Its gap on the k-mesh is then 2.51 eV. That gives a mean electronic permittivity of 2.60 and no firm static one, with the lowest vibration at 458i cm⁻¹. That relaxation, and any run in PBEsol with phonons or Berry phases, count in this record's times, but not in its values.", "The remaining notes are on the crystal's structure and ground state.", "Another structure of this formula, one built by analogy with a form of MgMnF₄, in space group P2_1/c, lies 15 meV per atom below the crystal."]}, "run_times": {"this_property": ["r²SCAN+U finite-difference Γ-point phonons with their ground state (12 atoms, 96 k-points, spin-polarised): 12 min on 16 vCPUs (Intel Xeon).", "r²SCAN+U single point with Berry-phase polarisation, 19 runs (12 atoms, 180 k-points, spin-polarised): 10 to 77 s each on 16 vCPUs, summing to 19 min.", "HSE06 single point (12 atoms, 36 k-points, spin-polarised): 2.5 min on 16 vCPUs (Intel Xeon).", "HSE06 DFPT permittivity and Born charges with their ground state, stopped by an error (12 atoms, 36 k-points, spin-polarised): 10 min on 16 vCPUs (Intel Xeon).", "HSE06 DFPT permittivity and Born charges with their ground state (12 atoms, 36 k-points, spin-polarised): 16 min on 16 vCPUs (Intel Xeon).", "PBEsol+U single point, 5 runs (12 atoms, spin-polarised): from 10 s (36 k-points, light settings) to 55 s (250 k-points) on 4 vCPUs (Intel Xeon), summing to 2.0 min.", "PBEsol+U search for the lowest filling of the orbitals, 2 runs (12 atoms, 3×3×3 k-mesh, spin-polarised, light settings): 15 s to 3.7 min each on 4 vCPUs (Intel Xeon).", "PBEsol+U relaxation (12 atoms, 72 k-points, spin-polarised, 5 steps): 12 s on 16 vCPUs (Intel Xeon).", "PBEsol+U single point with band energies (12 atoms, 250 k-points, bands at 126 k-points, spin-polarised): 21 s on 16 vCPUs (Intel Xeon).", "PBEsol+U single point with band energies (12 atoms, 250 k-points, bands at 5 k-points, spin-polarised): 50 s on 4 vCPUs (Intel Xeon).", "PBEsol+U DFPT Γ-point phonons, permittivity and Born charges with their ground state (12 atoms, 96 k-points, 384-point k-mesh for the field's response in a reduced basis, 640-point k-mesh for the sum of the electric susceptibility, spin-polarised): 17 min on 16 vCPUs (Intel Xeon).", "Together these used 21 vCPU-hours."]}}